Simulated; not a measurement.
{"formula": "SrPtZn2", "space_group": "R3m", "property": "plasma frequency and Fermi velocity", "method": {"name": "r²SCAN", "program": "The DFT code and BoltzTraP2 26.3.1", "known_error": "In our tests on 28 metals, its plasma frequencies missed the measured ones by 13% in the median and were mostly too high, most of all in the magnets Fe and FeSn, at 1.7 and 2.6 times the measured."}, "notes": ["BoltzTraP2 interpolated the bands from 264 irreducible k-points. The sums over the Fermi surface are at 300 K, without spin–orbit coupling. The plasma frequency is Drude's, unscreened. All electrons are taken to have one mean free path λ, which isn't calculated. Correlations that make electrons heavier are left out."], "caution": "The crystal's structure or ground state is in some doubt; see the notes after the results.", "structure": {"cell": {"a": 4.397, "c": 16.11}, "sites": [["Sr", "3a", 0, 0, 0], ["Pt", "3a", 0, 0, 0.1921], ["Zn", "3a", 0, 0, 0.5194], ["Zn", "3a", 0, 0, 0.811]], "relaxed_in": "r²SCAN", "starting_structure": "a calculated one from the Alexandria database"}, "values": {"plasma_frequency_eV": 5.3, "rms_fermi_velocity_1e5_m_per_s": 7.21, "resistivity_times_mean_free_path_1e-16_ohm_m2": 14.1, "lowest_plasma_frequency_eV": 3.15, "highest_plasma_frequency_eV": 6.1, "resistivity_times_mean_free_path_along_best_axis_1e-16_ohm_m2": 11.3, "resistivity_times_mean_free_path_along_worst_axis_1e-16_ohm_m2": 27.0}, "ground_state": {"method": "r²SCAN", "program": "dft", "energy_above_hull_meV_per_atom": 16, "magnetic_order": "none"}, "notes_on_the_results": {"notes": ["The plasma frequency is 6.10 eV in the ab plane and 3.15 along c, with a root mean square of 5.30. On their own k-mesh, these sums have 0.47 states per eV and atom at the Fermi level.", "The resistivity times λ is 11.3 × 10⁻¹⁶ Ω m² in the ab plane and 27.0 along c, with a harmonic mean of 14.1.", "The remaining notes are on the crystal's structure and ground state.", "The crystal lies 16 meV per atom above another structure of this formula, one built by analogy with a form of CaPtZn₂, in space group Pnma."]}, "run_times": {"this_property": ["r²SCAN single point with band energies, 3 runs (4 atoms, 675 k-points): from 17 s (bands at 101 k-points) to 39 s (bands at 264 k-points) on 4 vCPUs (Intel Xeon), summing to 91 s.", "BoltzTraP2, band interpolation and Boltzmann transport, 2 runs (4 atoms, 2 bands): 9 s (101 irreducible k-points) and 11 s (264 irreducible k-points) on 4 vCPUs (AMD EPYC).", "Together these used 7.4 vCPU-minutes."]}}